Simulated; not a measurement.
{"formula": "HfV2O7", "space_group": "Pa-3", "property": "refractive index and optical absorption", "method": {"name": "r²SCAN by independent particles, moved to HSE06's gap, without excitons, local fields, phonons or spin–orbit coupling", "program": "dft", "known_error": "In our tests on 54 crystals with direct gaps over 1.2 eV, it missed the refractive index measured below the gap by 3% on average, while Abbe numbers were about a quarter too high, and absorption near the edge was often only half the measured."}, "notes": ["The onsets share the error of HSE06's gap. In our tests on 35 oxides of early transition metals to which it gave over 4 eV, HSE06's gap was always wider than the measured one, mostly an edge of absorption, by 1.0 eV on average.", "The remaining notes are on the crystal's structure and ground state.", "In our tests on thirteen oxides of pentavalent V, the gap in r²SCAN was from 13% narrower than the measured one to 30% wider, and more often wider."], "structure": {"cell": {"a": 8.874}, "sites": [["Hf", "4a", 0, 0, 0], ["V", "8c", 0.3854, 0.3854, 0.3854], ["O", "4b", 0.5, 0.5, 0.5], ["O", "24d", 0.0634, 0.704, 0.4079]], "relaxed_in": "r²SCAN", "starting_structure": "a calculated one from the Materials Project"}, "values": {"refractive_index_at_long_wavelengths": 1.94, "electronic_permittivity": 3.77, "refractive_index_at_589_nm": 2.01, "abbe_number": 18, "onset_of_direct_absorption_at_1_per_μm_eV": 4.24, "onset_above_band_gap_eV": 0.1, "onset_of_direct_absorption_at_10_per_μm_eV": 4.48, "direct_absorption_at_589_nm_per_μm": 0, "efficiency_of_an_ideal_solar_cell_0.5_μm_thick_by_direct_absorption_percent": 0.0}, "ground_state": {"method": "r²SCAN", "program": "dft", "energy_above_hull_meV_per_atom": 0, "magnetic_order": "none"}, "notes_on_the_results": {"notes": ["Every transition is moved up by 1.10 eV, which makes the least direct gap 4.18 eV, as in HSE06. The band gap in HSE06 is 4.14 eV, and without phonons nothing is absorbed between the two.", "The transition across r²SCAN's least direct gap, at Γ, is forbidden or nearly so: its Kane energy 2|p|²/m is under 0.01 eV. The first transition at that point whose mean Kane energy is 1 eV or more lies 0.25 eV higher.", "Up to 11 eV, the mean ε₂, smoothed, has peaks of 5.6 at 5.0 eV, 5.8 at 5.8 eV and 4.4 at 9.5 eV."]}, "run_times": {"this_property": ["HSE06 single point with band energies (40 atoms, 3×3×3 k-mesh, bands at 1 k-point): 89 s on 32 vCPUs (AMD EPYC).", "r²SCAN single point with independent-particle optics (40 atoms, 32 k-points, 199 empty bands): 12 min on 16 vCPUs (Intel Xeon).", "r²SCAN single point with independent-particle optics (40 atoms, 32 k-points, 1 k-point for the optics, 128 empty bands): 78 s on 4 vCPUs (Intel Xeon).", "Together these used 4.0 vCPU-hours."]}}